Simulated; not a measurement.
{"formula": "NaNb10O18", "space_group": "P2_1/c", "property": "refractive index and optical absorption", "method": {"name": "r²SCAN by independent particles, moved to HSE06's gap, without excitons, local fields, phonons or spin–orbit coupling", "program": "dft", "known_error": "We have no test on magnets, and in our tests on 54 other crystals with direct gaps over 1.2 eV, it missed the refractive index measured below the gap by 3% on average."}, "notes": ["The onsets share the error of HSE06's gap. We have no test on such magnets, and in our tests on 44 magnetic insulators of 3d metals HSE06 missed the measured gap by 0.7 eV on average.", "The remaining notes are on the crystal's structure and ground state.", "r²SCAN can choose the wrong magnetic order, or give one to a crystal that really has none."], "caution": "Some of these results are doubtful; see the notes after them.", "values": {"refractive_index_at_long_wavelengths": 3.23, "electronic_permittivity": 10.4, "refractive_index_at_589_nm": 3.33, "refractive_index_at_589_nm_by_polarisation": {"nearly perpendicular to the ab plane": 3.19, "at 9° from a": 3.6, "along b": 3.33}, "birefringence_at_long_wavelengths": 0.437, "birefringence_at_589_nm": 0.409, "abbe_number": null, "onset_of_direct_absorption_at_1_per_μm_eV": 1.17, "onset_above_band_gap_eV": 0.26, "onset_of_direct_absorption_at_10_per_μm_eV": 1.6, "direct_absorption_at_589_nm_per_μm": 37, "efficiency_of_an_ideal_solar_cell_0.5_μm_thick_by_direct_absorption_percent": 24.4}, "structure": {"cell": {"a": 7.851, "b": 9.34, "c": 10.313, "beta": 110.56}, "sites": [["Na", "2a", 0, 0, 0], ["Nb", "4e", 0.0038, 0.1157, 0.6688], ["Nb", "4e", 0.1795, 0.6299, 0.1223], ["Nb", "4e", 0.1967, 0.127, 0.4824], ["Nb", "4e", 0.3953, 0.1133, 0.2713], ["Nb", "4e", 0.3974, 0.6288, 0.4397], ["O", "4e", 0.0097, 0.2385, 0.8499], ["O", "4e", 0.1973, 0.7473, 0.4607], ["O", "4e", 0.2, 0.0066, 0.3027], ["O", "4e", 0.201, 0.5132, 0.304], ["O", "4e", 0.2034, 0.2475, 0.1473], ["O", "4e", 0.3934, 0.0089, 0.0986], ["O", "4e", 0.4007, 0.5039, 0.1081], ["O", "4e", 0.4123, 0.7337, 0.2746], ["O", "4e", 0.4173, 0.2442, 0.4313]], "relaxed_in": "r²SCAN", "starting_structure": "a calculated one from the Materials Project"}, "ground_state": {"method": "r²SCAN", "program": "dft", "energy_above_hull_meV_per_atom": 9, "magnetic_order": "ferromagnetic", "kind_of_order_is_decided_in_this_method": false}, "notes_on_the_results": {"notes": ["Every transition is moved up by 0.59 eV, which makes the least direct gap 1.01 eV, as in HSE06. The band gap in HSE06 is 0.91 eV, and without phonons nothing is absorbed between the two.", "The transition across r²SCAN's least direct gap, at Γ, is weak: its Kane energy 2|p|²/m is 0.06 eV, as a mean over polarisations. That is summed over the 2 transitions within about 0.03 eV of the lowest. The first transition at that point whose mean Kane energy is 1 eV or more lies 0.78 eV higher.", "Some polarisation reaches 1 per μm at 1.13 eV, and at 1.28 eV all of them do, a spread of 0.14 eV. The first polarisation lies at 43° from a and the last along b, 90° apart.", "Up to 8 eV, the mean ε₂, smoothed by 0.1 eV, has peaks of 11 at 2.1 eV and 10 at 5.4 eV.", "Light of 589 nm lies above the direct gap, so the index there is the real part of a complex one, which we haven't tested and which can change fast with the wavelength. The mean index doesn't rise from 656 nm to 486, where it is 3.96 and 2.68, so it has no Abbe number.", "Sunlight (AM1.5G) offers 52.1 mA/cm² above the band gap of 0.91 eV, of which a film 500 nm thick on a mirror, with no reflection at its front, absorbs 42.6 by direct transitions. With only the radiative loss of a perfect absorber with that gap, a film's efficiency would be 24.4%. That is as uncertain as the absorption near the edge.", "The shift exceeds the gap that it corrects, so the strength of the absorption near the edge is uncertain. Where that absorption is strong, the index is uncertain too, even at long wavelengths. In a magnet one shift for all transitions is crude, and those within an ion's own shell, which colour many such crystals, are missing.", "HSE06 can hold up moments and open a false gap in a compound of a 4d or 5d metal that is really a metal, as many ruthenates and molybdates are.", "The remaining notes are on the crystal's structure and ground state.", "The magnetic order is undecided, since the lowest states are too close to rank with confidence.", "In r²SCAN, a gap as narrow as this crystal's is often half the real one, or less."]}, "run_times": {"this_property": ["HSE06 single point with band energies (58 atoms, 12 k-points, bands at 8 k-points, spin-polarised): 1.7 min on 32 vCPUs (AMD EPYC).", "PBEsol+U single point (58 atoms, 4 k-points, spin-polarised): 36 s on 4 vCPUs (AMD EPYC).", "HSE06 single point (58 atoms, 12 k-points, spin-polarised): 84 s on 32 vCPUs (AMD EPYC).", "r²SCAN single point with independent-particle optics (58 atoms, 48 k-points, 24-point k-mesh for the optics, 506 bands, k·p interpolation between the k-points, spin-polarised): 5.5 min on 16 vCPUs (AMD EPYC).", "r²SCAN single point with independent-particle optics (58 atoms, 48 k-points, 1 k-point for the optics, 165 empty bands, spin-polarised): 2.9 min on 16 vCPUs (AMD EPYC).", "Together these used 3.9 vCPU-hours."]}}